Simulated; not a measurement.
{"formula": "SrAl2(PO4)2F2", "space_group": "P2_12_12_1", "property": "Bader charges", "method": {"name": "r²SCAN, with Bader's analysis of the density", "program": "our DFT code", "known_error": "In our tests on over 100 crystals, our DFT code's and VASP's mean charges of an element differed by 0.01 e in the median, and by about 0.3 e at most, in perchlorates, where our DFT code's match a calculation with all the electrons."}, "notes": ["A Bader charge is not an oxidation state: in a salt it's usually smaller, and in an alloy it also counts how the atoms share the space.", "Our own script averages the atoms' charges, and gives any maximum of the density on a bond between two like atoms of a non-metal or metalloid to those atoms.", "The remaining notes are on the crystal's structure and ground state.", "The gap in r²SCAN is typically 20 to 30% too narrow, by our tests."], "values": {"mean_charges_e": {"Sr": 1.71, "Al": 2.63, "P": 3.9, "O": -1.62, "F": -0.91}, "mean_basin_volumes_Å3": {"Sr": 17.9, "Al": 3.1, "P": 2.7, "O": 14.7, "F": 12.2}}, "structure": {"cell": {"a": 4.668, "b": 12.029, "c": 12.206}, "sites": [["Sr", "4a", 0.2473, 0.0042, 0.2633], ["Al", "4a", 0.0054, 0.1439, 0.5021], ["Al", "4a", 0.2475, 0.2499, 0.1067], ["P", "4a", 0.0278, 0.5345, 0.4993], ["P", "4a", 0.2459, 0.2599, 0.7165], ["O", "4a", 0.0118, 0.8058, 0.7188], ["O", "4a", 0.0324, 0.7936, 0.2933], ["O", "4a", 0.092, 0.1055, 0.0948], ["O", "4a", 0.0983, 0.6045, 0.6026], ["O", "4a", 0.1305, 0.6424, 0.1494], ["O", "4a", 0.1506, 0.1618, 0.644], ["O", "4a", 0.2003, 0.9518, 0.9593], ["O", "4a", 0.214, 0.5262, 0.9528], ["F", "4a", 0.0165, 0.2919, 0.9937], ["F", "4a", 0.2145, 0.2632, 0.4614]], "relaxed_in": "r²SCAN", "starting_structure": "a measured one from the Crystallography Open Database"}, "ground_state": {"method": "r²SCAN", "program": "our DFT code", "energy_above_hull_meV_per_atom": 0, "magnetic_order": "none"}, "run_times": {"this_property": ["Our DFT code, r²SCAN single point with Bader charges (60 atoms, 72 k-points): 45 s on 16 vCPUs (AMD EPYC)."]}}